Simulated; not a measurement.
{"property": "core-level binding energies and their shifts (XPS)", "surface": "bare CoSi₂(111), ending in a Si–Co–Si trilayer", "species": "O3 (ozone), adsorbed whole. 2 of its O are each bonded to 1 Co and 1 Si of the surface.", "structure_from": "r²SCAN+rVV10 in our DFT code relaxed it, after a search with a learned potential. It's the lowest structure found in which the adsorbate stays whole, but the search also met a lower product of a reaction. In that functional it lies at -3.83 eV from the clean slab and the free adsorbate.", "series": ["Core levels after adsorption of oxidants on bare CoSi₂(111), ending in a Si–Co–Si trilayer, changing the oxidant", "Core levels after adsorption of O3 on bare silicides and aluminides, changing the compound"], "slab": "The slab was cut from the bulk crystal, with 3 Si–Co–Si trilayers. The lowest is held at the bulk's places. Here its cell has 54 Si, 27 Co and 3 O in all, on 1.10 nm², which makes 0.91 of the added species per nm².", "definition": "A binding energy is the energy that takes one electron out of that atom's core shell, with the other electrons relaxed and the nuclei held, as in the main line of an X-ray photoelectron spectrum (XPS). It counts from the Fermi level. For a shift from a gas, the clean face's work function is added. A shift is this line less the other, so that a positive one is a higher binding energy. Its initial-state part is the change in the depth of the shell's Kohn–Sham level without a hole, and its final-state part is the rest, which is negative where the hole is better screened. Satellites, multiplets and vibrations are left out.", "method": "Plane-wave PAW DFT in VASP 6.6.1, in r²SCAN, RPBE and PBEsol, all on that one structure, with a cutoff of 450 eV, real-space projectors, Gaussian smearing of 0.15 eV, a shifted 3×3 mesh, and the Coulomb kernel cut off across the vacuum. The PAW files are Si_GW, Co and O. Each energy is the difference of two self-consistent total energies, with and without the hole (ΔSCF). The hole is spherical and has no spin, and the rest of the core is frozen. The runs have no spin. The electron goes to the Fermi level. Our own classical correction, for a charge and its mirror image with the calculated dipole, takes out the repulsion of the hole's periodic images. Charges are Bader's, from critic2, and count the hole's own. They're only a rough guide to a shift, since a hole makes its atom's basin swell, and the border between two atoms of one element moves easily. So a species' gain of Bader electrons overstates what the hole draws from the slab, most of all where its atom is bonded to the surface. A bond here is a distance within about 0.4 Å of the sum of two covalent radii.", "scale": "The calculation gives only differences, so each functional is made to match one measured line of each element, which no shift depends on: O 1s at 539.9 eV in H2O gas (as given by Ozaki et al., 2016); Si 2p3/2 at 107.1 eV in SiH4 gas (our estimate from the 107.3 eV that Ozaki et al., 2016 give for Si 2p, which we take for the doublet's centre); Co 2p3/2 at 778.06 eV from the Fermi level in CoTe₂ (as given by Shelke et al., 2025).", "known_errors": "Our lab check was on faces of metals, clean and with atoms or small molecules. r²SCAN missed 19 measured shifts of the substrate's own top atoms by 0.07 eV on average, or 20% of their mean size (RPBE by 0.06 eV and PBEsol by 0.06 eV), and by 0.1 at most, and had the right sign in 15 of the 15 of 0.2 eV or more. It missed 34 binding energies by 0.20 eV on average, or 0.05% (RPBE by 0.26 eV and PBEsol by 0.27 eV), and by 0.7 at most. In a change of those from one species or surface to another it missed by 0.29 eV, or 23% of the changes' mean size. That met our own marks. It had no case like this one, with such a species on this sort of substrate, so these values' errors may be larger. The scale of Co is set in a metallic crystal, and carries over to other materials less well. On such scales r²SCAN's binding energies of gases were off from measurements by -0.1 to +0.1 eV for Sn, -1.2 to -0.3 eV for Ti, -1.1 to -0.3 eV for Cr, +0.3 to +0.4 eV for Fe and +0.2 to +0.9 eV for Co (at most 0.3%), and no other element was tested. A distance between such a line and another element's has that error too, and shifts between like compounds should be surer. On the molecules by which we chose the PAW files, r²SCAN's shifts differed on average from those of all-electron PySCF, whose whole core relaxes, by 0.03 eV for O (2%; 8 molecules; 0.05 eV in the final-state part alone), 0.18 eV for Si (7%; 6 molecules; 0.11 eV in the final-state part alone) and 0.04 eV for Co (5%; 2 molecules; 0.17 eV in the final-state part alone). In tests on Al, Cu or Ru, a line moved by 0.02 eV on average and 0.07 at most with the holes twice as far apart, at the same coverage (6 holes, in PBEsol); by 0.01 eV on average and 0.02 at most with a finer k-mesh (6 holes, in PBEsol); by 0.04 eV on average and 0.14 at most with a cutoff of 600 eV and exact projectors (6 holes, in r²SCAN). At the top of a tall species the holes' distance moved one by 0.11 eV. No thicker slab of a metal was tested. No shift of a surface species from a free molecule was checked against measurements, and such a one also has the error of the face's vacuum level. The lines are for this coverage, and include the field of the species in the other cells. In three PBEsol tests outside metals, a quarter of the coverage moved a line by 0.14 to 0.37 eV, or 14 to 27% of the species' change to the vacuum level. A line also depends on its structure: bonds 0.02 Å shorter moved one molecule's Hf 4f by 0.22 eV.", "substrate": {"about": "Its own lines are of a hole in a supercell of 81 atoms of the bulk crystal, at the slab's calculated lattice. The scales' crystals have lattices of their own, so even a pure metal's line can differ a little from the one that sets its scale.", "binding_energy_eV": {"Co 2p3/2": {"r²SCAN": 778.54, "RPBE": 778.61, "PBEsol": 778.59}, "Si 2p3/2": {"r²SCAN": 99.39, "RPBE": 99.5, "PBEsol": 99.58}}, "clean_face's_work_function_eV": {"r²SCAN": 5.29, "RPBE": 5.06, "PBEsol": 5.2}, "work_function_with_the_species_in_r²SCAN_eV": 5.31}, "lines": [{"line": "O 1s", "atom": "O1", "which_is": "O in O3, bonded to O, and to Si and Co of the surface", "atoms_like_it_with_itself": 2, "bond_lengths_ang": {"O": [1.49], "surface Si": [1.77], "surface Co": [2.01]}, "height_over_the_clean_face's_outermost_heavy_atom_ang": 1.3, "binding_energy_eV": {"r²SCAN": 531.83, "RPBE": 531.76, "PBEsol": 531.93}, "shifts": [{"from": "free O3's O bonded to O", "eV": {"r²SCAN": -4.63, "RPBE": -4.76, "PBEsol": -4.64}, "initial-state_part_in_r²SCAN_eV": -0.01, "final-state_part_in_r²SCAN_eV": -4.62}], "in_r²SCAN": {"bader_charge_without_and_with_the_hole_e": [-0.76, -0.55], "species'_gain_of_bader_electrons_with_the_hole": 0.79, "correction_for_the_hole's_images_already_included_eV": 0.0}}, {"line": "O 1s", "atom": "O2", "which_is": "O in O3, bonded to 2 O", "atoms_like_it_with_itself": 1, "bond_lengths_ang": {"O": [1.49, 1.49]}, "height_over_the_clean_face's_outermost_heavy_atom_ang": 1.9, "binding_energy_eV": {"r²SCAN": 532.09, "RPBE": 531.96, "PBEsol": 532.08}, "shifts": [{"from": "free O3's O bonded to 2 O", "eV": {"r²SCAN": -9.92, "RPBE": -10.01, "PBEsol": -9.97}, "initial-state_part_in_r²SCAN_eV": -3.99, "final-state_part_in_r²SCAN_eV": -5.93}], "in_r²SCAN": {"bader_charge_without_and_with_the_hole_e": [-0.05, -0.12], "species'_gain_of_bader_electrons_with_the_hole": 1.0, "correction_for_the_hole's_images_already_included_eV": 0.0}}, {"line": "Si 2p3/2", "atom": "Si3", "which_is": "surface Si bonded to 3 Co and 2 Si, and to 2 O of the species", "atoms_like_it_with_itself": 1, "bond_lengths_ang": {"Co": [2.14, 2.35, 2.35], "Si": [2.56, 2.56], "species O": [1.77, 1.77]}, "height_over_the_clean_face's_outermost_heavy_atom_ang": 0.1, "binding_energy_eV": {"r²SCAN": 100.36, "RPBE": 100.37, "PBEsol": 100.43}, "shifts": [{"from": "the substrate's own line", "eV": {"r²SCAN": 0.97, "RPBE": 0.88, "PBEsol": 0.85}, "initial-state_part_in_r²SCAN_eV": 0.78, "final-state_part_in_r²SCAN_eV": 0.19}], "in_r²SCAN": {"bader_charge_without_and_with_the_hole_e": [1.57, 0.8], "correction_for_the_hole's_images_already_included_eV": 0.0}}, {"line": "Co 2p3/2", "atom": "Co4", "which_is": "surface Co bonded to 7 Si, and to O of the species", "atoms_like_it_with_itself": 2, "bond_lengths_ang": {"Si": "2.30 to 2.39", "species O": [2.01]}, "height_over_the_clean_face's_outermost_heavy_atom_ang": -0.5, "binding_energy_eV": {"r²SCAN": 778.31, "RPBE": 778.37, "PBEsol": 778.38}, "shifts": [{"from": "the substrate's own line", "eV": {"r²SCAN": -0.23, "RPBE": -0.24, "PBEsol": -0.21}, "initial-state_part_in_r²SCAN_eV": 0.01, "final-state_part_in_r²SCAN_eV": -0.24}], "in_r²SCAN": {"bader_charge_without_and_with_the_hole_e": [-0.65, -0.44], "correction_for_the_hole's_images_already_included_eV": 0.0}}], "agreement_of_the_functionals": {"shifts_whose_sign_they_agree_on": 4, "shifts_whose_sign_they_disagree_on": 0, "their_mean_span": "0.10 eV, or 2% of the shifts' mean size"}, "clean_face's_top_atoms'_binding_energies_in_r²SCAN_eV": ["Si bonded to 3 Co and 3 Si, 0.0 Å deep: 98.54", "Co bonded to 7 Si, 0.7 Å deep: 778.24", "Si bonded to 4 Co and 3 Si, 1.4 Å deep: 99.23", "Si bonded to 4 Co, 2.9 Å deep: 99.33"], "structure": {"about": "In Å, with z along the outward normal. The atoms with lines are numbered, and the rest of the species and the slab's nearest atoms follow.", "cell_ang": [[11.259, 0.0, 0.0], [-5.629, 9.75, 0.0], [0.0, 0.0, 20.0]], "atoms": ["O1 0.00 0.00 0.00", "O2 0.06 -1.32 0.68", "Si3 -1.16 -0.62 -1.19", "Co4 0.93 0.31 -1.75", "O -1.11 -1.93 0.00", "Co -0.91 -2.89 -1.75", "Co -2.86 0.37 -2.01", "Si 2.91 -0.77 -1.26", "Si 0.94 -1.83 -2.69", "Si 2.77 1.40 -2.69", "Si 0.94 2.60 -1.27", "Si -0.93 1.45 -2.70", "Si 0.94 0.34 -4.14", "Si -2.83 -1.84 -2.70", "Si -2.89 -4.05 -1.27", "Si 1.01 -4.06 -1.26", "Si -2.84 2.53 -1.30", "Si -4.73 -0.73 -1.30"]}, "run_times": ["the ground state of a slab in VASP, in PBEsol and then RPBE and then r²SCAN (84 atoms): 1,356 s on 16 vCPUs (Intel Xeon).", "a core hole of a slab in VASP, in PBEsol and then RPBE and then r²SCAN, 4 runs (84 atoms): 1,085 to 1,722 s each on 16 vCPUs (AMD EPYC)."]}